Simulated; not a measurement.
{"material": "Ti(0001) on LiTaO₃(10−10) (lithium niobate structure)", "family": "metal films on ceramics with which they would react", "design": {"metal": "Ti(0001)", "substrate": "LiTaO3(10-10)"}, "interface": "Ti(0001) on LiTaO₃(10−10) (lithium niobate structure)", "metal_structure": "hcp", "model": "A clean film on a clean face, at 0 K. It is strained to a common cell with at least six of its atoms to a layer, and never to a smaller one or a multiple of that, even where the two lattices match, so it usually meets the face at many different sites. The work of adhesion is the work to part them, or twice the metal's surface energy if that is less. The contact angle follows from it by the Young–Dupré equation.", "method": "r²SCAN+rVV10 with PAW at 450 eV, in the DFT code. The learned potential PET-MAD searched for the face's reconstruction and the film's placing, and DFT relaxed the lowest that it found, with the ceramic's lower half held and the film's outer layers rigid. There is no dipole correction. Each material's crystal and surface energy, and an insulator's band edges, were calculated once beforehand, and aren't among this design's timed runs.", "check_against_measurements": {"summary": "This method failed its check. On 45 pairs that would react, changes in the work of adhesion were 1.3 J/m² from those of liquid drops, mostly read at second hand, where 0.45 was allowed and predicting none gives 0.94. Under half of the large changes had the right sign. The drops' works were divided by 0.78, for temperature. A real drop lies on the products of its reaction, while this film lies on the unreacted crystal. The angle was not scored, and the height and any barrier are unchecked.", "properties": {}}, "known_limit": "The work to part is the strained film's, while the metal's surface energy is the unstrained one. The contact angle, the cap on the work of adhesion and any interface energy therefore mix the two, and may be biased where the strain changes the film's area by over 5%, as it does in this cell. The size of that bias wasn't calculated.", "warnings": ["A barrier below about 1 eV may be no barrier at all, since r²SCAN's Fermi level stops near its own conduction edge, which lies up to 0.8 eV below HSE06's.", "There is no Hubbard U, and no spin unless the metal is a magnet, so electrons that pass to the oxide's cations are poorly described."], "work_of_adhesion_J_per_m2": 2.68, "work_to_part_J_per_m2": 2.68, "work_to_part_before_sides_relax_J_per_m2": 5.06, "work_to_part_by_PET_MAD_J_per_m2": 2.36, "given_back_as_sides_relax_J_per_m2": {"film": 0.25, "ceramic": 2.13}, "contact_angle_degrees": 83, "metal_surface_energy_J_per_m2": 2.4, "ceramic_surface_energy_mean_of_both_faces_J_per_m2": 1.66, "first_layer_above_highest_ceramic_atom_angstrom": 1.17, "first_layer_to_nearest_ceramic_atom": {"Ti–O": {"least_angstrom": 1.91, "mean_angstrom": 2.23, "film_atoms": 10, "film_atoms_near_the_least": 9, "near_means_within_angstrom": 0.35}, "Ti–Li": {"least_angstrom": 2.71, "mean_angstrom": 3.3, "film_atoms": 10, "film_atoms_near_the_least": 5, "near_means_within_angstrom": 0.35}, "Ti–Ta": {"least_angstrom": 2.7, "mean_angstrom": 3.2, "film_atoms": 10, "film_atoms_near_the_least": 3, "near_means_within_angstrom": 0.35}}, "in_the_top_angstrom_of_a_cell_of_the_bare_face": "4 O and 2 Li", "area_angstrom2": 70.4, "film_principal_strains": [0.0087, -0.0599], "angle_as_laid_between_film_shortest_in_plane_bond_and_face_shortest_repeat_degrees": 28.3, "k_mesh": [5, 2, 1], "electron_barrier_with_HSE06_edges_eV": 0.72, "ceramic_HSE06_gap_on_its_mesh_eV": 5.48, "barrier_range_over_the_middle_atoms_eV": 0.82, "barrier_definition": "The bulk's HSE06 conduction edge, lined up on the electrostatic potential at the slab's middle atoms, less the slab's r²SCAN+rVV10 Fermi level. The range is the span of those atoms' line-ups. That span is between single sites of a thin, relaxed slab, and isn't the mean's error. In 173 test designs the innermost atoms alone moved the mean by at most about 0.25 eV.", "bulk_HSE06_and_r2SCAN_edges_seconds_on_16_CPUs": 25, "crystals": ["LiTaO₃ is indexed in R3c, with a = 5.116 Å, c = 13.763 Å, as DFT relaxed it. It started from the Crystallography Open Database's entry 2101846, which PET-MAD relaxed first."], "structure_relaxed_by_PET_MAD": {"cell_angstrom": [[-1.782, 4.795, 0.0], [-12.901, -4.795, 0.0], [0.0, 0.0, 28.583]], "elements": ["O", "O", "O", "O", "Li", "Li", "Ta", "Ta", "O", "O", "O", "O", "O", "O", "Li", "Li", "Ta", "Ta", "O", "O", "O", "O", "O", "O", "Li", "Li", "Ta", "Ta", "O", "O", "O", "O", "O", "O", "Li", "Li", "Ta", "Ta", "O", "O", "O", "O", "O", "O", "Li", "Li", "Ta", "Ta", "O", "O", "O", "O", "O", "O", "Li", "Li", "Ta", "Ta", "O", "O", "Ti", "Ti", "Ti", "Ti", "Ti", "Ti", "Ti", "Ti", "Ti", "Ti", "Ti", "Ti", "Ti", "Ti", "Ti", "Ti", "Ti", "Ti", "Ti", "Ti", "Ti", "Ti", "Ti", "Ti", "Ti", "Ti", "Ti", "Ti", "Ti", "Ti", "Ti", "Ti", "Ti", "Ti", "Ti", "Ti", "Ti", "Ti", "Ti", "Ti"], "positions_angstrom": [[-14.288, -0.324, 5.5], [-6.363, -1.895, 5.5], [-5.072, 1.772, 6.428], [-10.917, -2.257, 6.429], [-4.537, -1.643, 6.149], [-12.741, 0.679, 6.149], [-8.908, 1.935, 6.781], [-0.813, -0.092, 6.781], [-9.426, 0.166, 6.499], [-2.361, 0.91, 6.499], [-8.408, -1.944, 7.792], [-2.968, 3.173, 7.793], [-12.737, -3.861, 8.012], [-7.499, 1.798, 8.012], [-1.18, 2.362, 8.211], [-7.583, -0.162, 8.21], [-3.961, 1.321, 7.727], [-10.369, -1.19, 7.727], [-4.291, -0.567, 7.999], [-11.852, 0.025, 8.0], [-5.011, 1.967, 9.244], [-10.742, -2.364, 9.244], [-9.138, 0.026, 9.415], [-2.234, 1.204, 9.415], [-8.635, -3.21, 9.463], [-2.185, -0.812, 9.463], [-13.212, 0.546, 9.463], [-4.98, -1.851, 9.463], [-13.529, -1.327, 9.662], [-6.443, -0.639, 9.662], [-12.678, -3.681, 10.835], [-7.299, 1.696, 10.839], [-3.979, -0.787, 10.806], [-11.748, 0.451, 10.885], [-5.089, 0.821, 10.775], [-11.395, -1.499, 10.81], [-8.026, -0.194, 10.905], [-1.549, 2.073, 10.894], [-8.487, -2.064, 11.223], [-3.096, 3.268, 11.124], [-9.296, 0.446, 12.296], [-2.144, 0.755, 12.196], [-13.758, -1.681, 12.603], [-6.777, -0.469, 12.515], [-2.002, 4.682, 12.492], [-6.002, -2.231, 12.503], [-4.596, 3.652, 12.348], [-9.222, -3.408, 12.443], [-4.702, 1.667, 12.548], [-10.819, -2.205, 12.607], [-4.479, -1.252, 13.494], [-11.977, 0.128, 13.631], [-8.653, -2.625, 14.344], [-3.4, 3.671, 13.886], [-8.293, -0.409, 13.685], [-2.908, 1.8, 13.566], [-12.265, -1.819, 13.77], [-5.54, 0.437, 13.833], [-12.775, -3.467, 14.823], [-7.3, 1.184, 14.604], [-3.703, 3.509, 15.733], [-3.287, 6.498, 16.106], [-6.431, 2.893, 15.494], [-6.024, 5.659, 16.312], [-8.926, 1.701, 15.726], [-8.53, 4.7, 16.23], [-11.366, 0.501, 15.532], [-11.193, 3.379, 15.934], [-14.027, -0.243, 16.048], [-13.652, 2.599, 16.384], [-5.354, 3.941, 18.254], [-4.907, 6.914, 18.422], [-7.893, 2.96, 18.206], [-7.568, 5.948, 18.501], [-10.511, 2.142, 18.191], [-10.199, 4.986, 18.298], [-12.996, 1.007, 18.35], [-12.622, 4.046, 18.4], [-2.762, 4.992, 18.257], [-15.296, 3.023, 18.468], [-3.673, 3.478, 20.77], [-3.274, 6.355, 20.77], [-6.254, 2.519, 20.77], [-5.855, 5.396, 20.77], [-8.834, 1.56, 20.77], [-8.435, 4.437, 20.77], [-11.414, 0.601, 20.77], [-11.015, 3.478, 20.77], [-13.994, -0.358, 20.77], [-13.595, 2.519, 20.77], [-5.26, 3.798, 23.083], [-4.862, 6.675, 23.083], [-7.841, 2.839, 23.083], [-7.442, 5.716, 23.083], [-10.421, 1.88, 23.083], [-10.022, 4.757, 23.083], [-13.001, 0.921, 23.083], [-12.602, 3.798, 23.083], [-2.68, 4.757, 23.083], [-15.182, 2.839, 23.083]]}, "structure_relaxed_by_DFT": {"cell_angstrom": [[-1.782, 4.795, 0.0], [-12.901, -4.795, 0.0], [0.0, 0.0, 28.583]], "elements": ["O", "O", "O", "O", "Li", "Li", "Ta", "Ta", "O", "O", "O", "O", "O", "O", "Li", "Li", "Ta", "Ta", "O", "O", "O", "O", "O", "O", "Li", "Li", "Ta", "Ta", "O", "O", "O", "O", "O", "O", "Li", "Li", "Ta", "Ta", "O", "O", "O", "O", "O", "O", "Li", "Li", "Ta", "Ta", "O", "O", "O", "O", "O", "O", "Li", "Li", "Ta", "Ta", "O", "O", "Ti", "Ti", "Ti", "Ti", "Ti", "Ti", "Ti", "Ti", "Ti", "Ti", "Ti", "Ti", "Ti", "Ti", "Ti", "Ti", "Ti", "Ti", "Ti", "Ti", "Ti", "Ti", "Ti", "Ti", "Ti", "Ti", "Ti", "Ti", "Ti", "Ti", "Ti", "Ti", "Ti", "Ti", "Ti", "Ti", "Ti", "Ti", "Ti", "Ti"], "positions_angstrom": [[-14.288, -0.324, 5.5], [-6.363, -1.895, 5.5], [-5.072, 1.772, 6.428], [-10.917, -2.257, 6.429], [-4.537, -1.643, 6.149], [-12.741, 0.679, 6.149], [-8.908, 1.935, 6.781], [-0.813, -0.092, 6.781], [-9.426, 0.166, 6.499], [-2.361, 0.91, 6.499], [-8.408, -1.944, 7.792], [-2.968, 3.173, 7.793], [-12.737, -3.861, 8.012], [-7.499, 1.798, 8.012], [-1.18, 2.362, 8.211], [-7.583, -0.162, 8.21], [-3.961, 1.321, 7.727], [-10.369, -1.19, 7.727], [-4.291, -0.567, 7.999], [-11.852, 0.025, 8.0], [-5.011, 1.967, 9.244], [-10.742, -2.364, 9.244], [-9.138, 0.026, 9.415], [-2.234, 1.204, 9.415], [-8.635, -3.21, 9.463], [-2.185, -0.812, 9.463], [-13.212, 0.546, 9.463], [-4.98, -1.851, 9.463], [-13.529, -1.327, 9.662], [-6.443, -0.639, 9.662], [-12.672, -3.657, 10.814], [-7.313, 1.703, 10.816], [-3.97, -0.792, 10.784], [-11.75, 0.437, 10.854], [-5.118, 0.787, 10.781], [-11.505, -1.532, 10.784], [-8.025, -0.207, 10.923], [-1.589, 2.075, 10.913], [-8.468, -2.084, 11.175], [-3.104, 3.273, 11.094], [-9.285, 0.447, 12.293], [-2.129, 0.749, 12.186], [-13.752, -1.641, 12.539], [-6.744, -0.444, 12.45], [-2.04, 4.666, 12.495], [-6.032, -2.266, 12.558], [-4.616, 3.612, 12.386], [-9.221, -3.396, 12.438], [-4.714, 1.651, 12.493], [-10.81, -2.228, 12.546], [-4.51, -1.31, 13.468], [-11.917, 0.077, 13.595], [-8.667, -2.645, 14.29], [-3.356, 3.642, 13.85], [-8.223, -0.379, 13.673], [-2.967, 1.77, 13.531], [-12.276, -1.855, 13.708], [-5.497, 0.396, 13.844], [-12.778, -3.466, 14.746], [-7.287, 1.165, 14.572], [-3.698, 3.513, 15.73], [-3.324, 6.481, 16.017], [-6.387, 2.799, 15.512], [-6.026, 5.606, 16.262], [-8.946, 1.642, 15.715], [-8.564, 4.63, 16.202], [-11.376, 0.463, 15.486], [-11.191, 3.35, 15.865], [-14.045, -0.253, 15.977], [-13.681, 2.612, 16.361], [-5.374, 3.929, 18.212], [-4.922, 6.954, 18.321], [-7.917, 2.962, 18.179], [-7.618, 6.015, 18.343], [-10.56, 2.141, 18.148], [-10.217, 4.96, 18.28], [-13.002, 0.967, 18.266], [-12.634, 4.091, 18.304], [-2.805, 5.054, 18.194], [-15.368, 3.054, 18.361], [-3.708, 3.491, 20.696], [-3.309, 6.368, 20.696], [-6.288, 2.532, 20.696], [-5.889, 5.409, 20.696], [-8.868, 1.573, 20.696], [-8.469, 4.45, 20.696], [-11.448, 0.614, 20.696], [-11.049, 3.491, 20.696], [-14.028, -0.345, 20.696], [-13.629, 2.532, 20.696], [-5.295, 3.81, 23.009], [-4.896, 6.688, 23.009], [-7.875, 2.851, 23.009], [-7.476, 5.728, 23.009], [-10.455, 1.892, 23.009], [-10.056, 4.77, 23.009], [-13.035, 0.933, 23.009], [-12.636, 3.81, 23.009], [-2.714, 4.77, 23.009], [-15.216, 2.851, 23.009]]}, "notes_on_the_results": {"warnings": ["By PET-MAD's energies of known phases, these two would react, by 0.34 eV an atom. This is their contact before any new phase has grown."]}, "run_times": ["search of a film's placings with PET-MAD (100 atoms): 76 s on 16 vCPUs (Intel Xeon).", "r²SCAN+rVV10 relaxation of a slab, 6 runs (40 to 100 atoms): 28 to 525 s each on 16 vCPUs (AMD EPYC).", "r²SCAN+rVV10 levels of a slab (100 atoms): 70 s on 16 vCPUs (Intel Xeon)."]}